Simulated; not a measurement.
{"formula": "BaRuO3", "space_group": "Pm-3m", "property": "Mössbauer parameters", "of": {"nucleus": "99Ru"}, "method": {"name": "r²SCAN", "program": "dft", "known_error": "In our tests its isomer shifts missed 11 measured ones by 0.06 mm/s on average, of a range of 1.9."}, "notes": ["The parameters are for atoms at rest. Velocities are for the γ ray of 89.4 keV. The coupling is eQVzz, for the excited level's tabulated quadrupole moment Q of +231 mb (Stone, IAEA, INDC(NDS)-0833, 2021).", "The hyperfine field rests on the calculated magnetic order, leaves out its orbital and dipolar parts, which can be as large, and isn't given as a value. In our tests on two oxides, with parallel spins, it was 0.9 and 2.9 times the measured one.", "The isomer shift is against Ru metal, from the density at the nucleus by a straight line that is fitted to the measured shifts of 11 sites. Four of those are complex ions, which we calculated in salts of our own choice. We haven't compared this nucleus's calculated couplings with measured ones.", "The gradients are those of the magnetic state, whose order, uneven filling of the orbitals or slight distortion can give a site a gradient or an asymmetry that the structure's symmetry forbids.", "The gradient at Ru depends on how its open d shell is filled, which spin–orbit coupling, left out here, can change. In our tests on four salts of Fe with nearly degenerate d orbitals, the splittings were mostly 1.6 to 3 times too large.", "The remaining notes are on the crystal's structure and ground state.", "Without a U, r²SCAN can turn an insulating oxide or halide with moments into a metal.", "r²SCAN can give a metal moments that are too large, or that the real one lacks, and can choose the wrong order."], "caution": "The crystal's structure or ground state is in some doubt; see the notes after the results.", "values": {"sites": {"Ru": {"isomer_shift_mm_per_s": -0.41, "quadrupole_coupling_mm_per_s": null, "contact_hyperfine_field_T": null}}}, "structure": {"cell": {"a": 4.02}, "sites": [["Ba", "1a", 0, 0, 0], ["Ru", "1b", 0.5, 0.5, 0.5], ["O", "3c", 0, 0.5, 0.5]], "relaxed_in": "r²SCAN", "starting_structure": "a calculated one from the Open Quantum Materials Database"}, "ground_state": {"method": "r²SCAN", "program": "dft", "energy_above_hull_meV_per_atom": 32, "magnetic_order": "ferromagnetic"}, "notes_on_the_results": {"notes": ["At Ru the calculation gives a quadrupole coupling eQVzz of 0.00 mm/s, from Vzz = +0.038 along ⟨100⟩ (towards a neighbouring O) and η = 0 (a coarser mesh of k-points changes it by 0.03 mm/s), with Vzz in 10²¹ V/m². The mesh changes the quadrupole coupling by more than its size, so it isn't given as a value.", "At Ru the calculation gives a contact hyperfine field of −41.6 T, counted as positive along the crystal's net spin moment.", "By Löwdin's projections, Ru's d orbitals hold 6.25 electrons, and dxy + dx²−y² − (dxz + dyz)/2 − dz² is 0.00, with z along the axis of Vzz. These counts move charge from anions to cations, so they compare only between sites with like neighbours, and to about 0.03 electron. A positive imbalance makes Vzz more positive, but uneven p orbitals, which aren't counted, often outweigh it.", "The structure's symmetry would allow no gradient at Ru, but the calculated crystal lies slightly off that symmetry, by too little to be shown.", "The remaining notes are on the crystal's structure and ground state.", "The crystal's relaxation began in space group Pnma with 20 atoms in the primitive cell, and ended within 0.03 Å of the higher symmetry of space group Pm-3m.", "The crystal lies 32 meV per atom above another structure of this formula, one from the Materials Project in space group P6_3/mmc.", "The ground state leaves out spin–orbit coupling, which is strong on Ru, and can change or remove the moments, and with them the order and any gap."]}, "run_times": {"this_property": ["r²SCAN single point with electric field gradients, 2 runs (20 atoms, spin-polarised): 27 s (360 k-points) and 48 s (720 k-points) on 16 vCPUs (AMD EPYC).", "r²SCAN single point (20 atoms, 392 k-points, spin-polarised): 38 s on 16 vCPUs (AMD EPYC).", "Together these used 30 vCPU-minutes."]}}